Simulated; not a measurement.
{"formula": "HgIn2Te4", "space_group": "I-4", "property": "relaxed structure and ground state", "method": {"name": "vdW-DF2", "program": "VASP 6.6.1", "in_general": "The crystal is relaxed with density functional theory in VASP, a plane-wave PAW code, using vdW-DF2, a nonlocal van der Waals functional, with spin. DFT starts from a learned potential's guess (PET-MAD or PET-OMat) where that lies near the starting structure, and from the starting structure too where the guess goes far. A few collinear magnetic orders are tried wherever a moment survives, and the relaxation keeps the starting symmetry unless such an order lowers it. All this is at 0 K, for perfectly ordered crystals, without zero-point energy, spin–orbit coupling or a Hubbard U. VASP gives the energies, forces and stresses, and our own optimiser moves the atoms and the cell, with the stress corrected for the finite cutoff.", "caveats": ["Spin–orbit coupling, which is left out, may narrow or close this gap. In our tests on 257 tellurides, pooled over methods from PBE and r²SCAN to hybrids and G₀W₀, it took 0.2 eV off the gap in the median, and up to 0.6.", "Two orderings of Hg and In have been reported. This is the one in I-4, and the one in I-42m is calculated apart."]}, "structure": {"cell": {"a": 6.595, "c": 13.081}, "sites": [["Hg", "2a", 0, 0, 0], ["In", "2b", 0, 0, 0.5], ["In", "2c", 0, 0.5, 0.25], ["Te", "8g", 0.221, 0.2699, 0.6387]], "relaxed_in": "vdW-DF2", "starting_structure": "a measured one from the Crystallography Open Database", "before_relaxation": {"space_group": "I-4", "cell": {"a": 6.186, "c": 12.37}, "sites": [["Hg", "2a", 0, 0, 0], ["In", "2b", 0, 0, 0.5], ["In", "2c", 0, 0.5, 0.25], ["Te", "8g", 0.23, 0.27, 0.635]]}}, "values": {"volume_Å3_per_atom": 40.64, "density_g_per_cm3": 5.49, "formation_energy_eV_per_atom": -0.249, "band_gap_eV": 0.18, "least_direct_gap_eV": 0.18, "magnetic_order": "none"}, "measured": ["Measured at an unlisted temperature: a = 6.186 Å and c = 12.370 Å (Hahn et al., Zeitschrift für anorganische und allgemeine Chemie 279, 241, 1955; COD 1537380). The relaxed volume is 20.2% larger. In the measured cell, the relaxed fractional coordinates put every atom within 0.08 Å of its measured place."], "notes_on_the_results": {"notes": ["Relaxed HgIn₂Te₄: space group I-4, 7 atoms in the primitive cell, 40.64 Å³ per atom, 5.49 g/cm³", "Neighbours: Hg has 4 Te at 3.00 Å [HgTe₄ tetrahedron, angles 105 to 111°]. In1 has 4 Te at 2.93 Å [InTe₄ tetrahedron, angles 103 to 113°]. In2 has 4 Te at 2.95 Å [InTe₄ tetrahedron, angles 104 to 121°]. Te has 2 In at 2.93 and 2.95 Å and 1 Hg at 3.00 Å.", "DFT ends in this structure both from the starting structure and from a learned potential's guess.", "Formation energy: −0.249 eV per atom, from fcc Hg (space group Fm-3m, not its usual form), tetragonal In (space group I4/mmm) and trigonal Te (space group P3_121).", "Magnetism: no moments survive from a start with parallel spins.", "Band gap (vdW-DF2): 0.18 eV, direct, at Γ. Spin–orbit coupling, which is left out, may narrow or close this gap. In our tests on 257 tellurides, pooled over methods from PBE and r²SCAN to hybrids and G₀W₀, it took 0.2 eV off the gap in the median, and up to 0.6."]}, "run_times": {"this_calculation": ["VASP, vdW-DF2 single point, 4 runs (7 atoms): from 28 s (16 k-points, spin-polarised, light settings) to 99 s (128 k-points) on 16 vCPUs, summing to 3.5 min.", "The learned potential PET-OMat, finite-difference Hessian to precondition DFT's relaxation, 4 runs (7 atoms): 8 to 12 s each on 4 vCPUs (Intel Xeon), summing to 40 s.", "VASP, vdW-DF2 relaxation, 4 runs (7 atoms): from 73 s (16 k-points, 3 steps) to 4.5 min (3×3×3 k-mesh, 6 steps) on 16 vCPUs, summing to 12 min.", "VASP, vdW-DF2 single point with band energies (7 atoms, 75 k-points, bands at 86 k-points): 2.5 min on 16 vCPUs (AMD EPYC).", "Together these used 4.7 vCPU-hours."]}}